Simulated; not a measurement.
{"formula": "CoPt", "space_group": "R-3m", "property": "magnetic ground state among collinear orders", "method": {"name": "r²SCAN", "program": "dft", "known_error": "On metals of V to Ni other than oxides and halides in our tests, it told rightly whether a magnet has a net moment or is an antiferromagnet in 82 of 96, made strong magnets' net moments 14% too large on average, and gave moments to 13 of 22 that have no magnetic order. Its competing phases and elements may have used any of our builds. Put on one zero, their energies agreed within 0.13 meV per atom in nine of ten, but about one magnetic run in fifty ended in another state."}, "notes": ["The moments are spins alone, and a site's is that within a sphere whose radius is about 0.4 of its atom's shortest bond.", "The values with spin–orbit coupling rest on a further run, with no atom moved and the spins started along c. All the others leave it out.", "Moments that are too large can reverse the polarisation's sign, as they do in iron.", "r²SCAN puts the magnetic metals Cr, Fe and Co too low in energy beside many of their compounds, so one that has been made can seem unstable, most of all where that element is among its competing phases.", "In our tests r²SCAN made most magnetic metals' net moments too large, a few by over half. A weak moment can be several times too large, and even a large one may not be real."], "caution": "Some of these results are doubtful; see the notes after them.", "structure": {"cell": {"a": 2.686, "c": 12.856}, "sites": [["Co", "3a", 0, 0, 0], ["Pt", "3b", 0, 0, 0.5]], "relaxed_in": "r²SCAN", "starting_structure": "a calculated one from the Materials Project"}, "values": {"magnetic_order": "ferromagnetic", "kind_of_order_is_decided_in_this_method": true, "net_moment_μB_per_formula_unit": 2.24, "magnetisation_T": 0.97, "site_moments_μB": {"Co": 2.09, "Pt": 0.31}, "spin_polarisation_at_fermi_level_percent": -62, "with_spin_orbit": {"sizes_of_spin_moments_μB": {"Co": 2.08, "Pt": 0.31}, "net_spin_moment_μB_per_formula_unit": 2.22}, "without_it_on_the_same_k_points": {"sizes_of_spin_moments_μB": {"Co": 2.08, "Pt": 0.31}, "net_spin_moment_μB_per_formula_unit": 2.24}, "list_of_orders": [{"order": "parallel spins", "energy_meV_per_magnetic_atom": 0}, {"order": "spins opposed in none of the Co–Co pairs at 2.69 Å and half at 4.55 Å", "energy_meV_per_magnetic_atom": 66}, {"order": "spins opposed in none of the Co–Co pairs at 2.69 Å and all at 4.55 Å", "energy_meV_per_magnetic_atom": 111}, {"order": "spins opposed in 1/3 of the Co–Co pairs at 2.69 Å and 1/6 at 4.55 Å", "energy_meV_per_magnetic_atom": 130}]}, "measured": ["Measured on CoPt (P4/mmm): ordered moment 1.7 μB (for Co, on a powder).", "Measured on CoPt (CuAuI type, P4/mmm): ordered moment 0.25 μB (for Pt, atomically ordered).", "Measured on CoPt (CuAuI type, P4/mmm): ordered moment 1.6 μB (for Co, ordered).", "Measured on CoPt (P4/mmm): ordered moment 0.3 μB (for Pt).", "Measured on CoPt (L1_0, P4/mmm): saturation magnetisation 1.01 T.", "Measured on CoPt (L1_0, P4/mmm): saturation magnetisation 1.02 T.", "Measured on CoPt (tetragonal, P4/mmm): saturation magnetisation 1 T.", "Measured on CoPt (CuAu type, P4/mmm): saturation moment per atom 1 μB (0 K, ordered state).", "Measured on CoPt (tetragonal, P4/mmm): saturation moment per atom 1.18 μB (low temperature).", "Measured on CoPt (L1_0, P4/mmm): saturation moment per atom 0.95 μB (sample only partially ordered, neutron diffraction)."], "ground_state": {"method": "r²SCAN", "program": "dft", "energy_above_hull_meV_per_atom": 87}, "notes_on_the_results": {"notes": ["By their coarse meshes of k-points, the list's energies can be several meV off.", "The polarisation is averaged over about 0.1 eV, and is negative since it favours the minority spin.", "Another structure of this formula, a measured one (COD 1525472) in space group P4/mmm, lies 85 meV per atom below the crystal.", "This is the lowest state found from 11 collinear starts. The list's distances and energies, per Co, are from rougher runs with fewer k-points, on the structure relaxed from parallel spins. With the two compared states relaxed and with the full k-points, the best other state of short period (spins opposed in none of the pairs at 2.69 Å and all at 4.55 Å) lies 112 meV per Co higher. An order that turns over less often, as with two layers up and two down, or unevenly, as with one spin in four, lies closer to parallel spins, at +66 meV per Co in the rougher runs, but isn't counted as the best other state. The list leaves out further states, from +172 up."]}}